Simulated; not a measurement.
{"formula": "KSrCrO4", "space_group": "Pnma", "property": "relaxed structure and formation energy", "method": {"name": "r²SCAN+U (U = 1 eV on Cr)", "program": "dft", "known_error": "On oxides and halides with a U in our tests, it missed measured formation enthalpies by 0.03 eV per atom and volumes by 1% on average. Its competing phases and elements may have used any of our builds. Put on one zero, their energies agreed within 0.13 meV per atom in nine of ten, but about one magnetic run in fifty ended in another state."}, "notes": ["A learned potential took the relaxation's first steps, and DFT finished it. No distortion of lower symmetry was looked for, except any that an order of spins or orbitals brings, so the crystal may be unstable against one.", "The hull is built from a list of measured and predicted phases of these elements, in the same method. Most of those were relaxed by a learned potential and then loosely by DFT, which in a few left the potential's cell as it was.", "The energies of the metals with a U, and of O₂, F₂ and Cl₂, each have a shift that is fitted to measured formation enthalpies.", "A label such as O1 counts that element's sites, in the structure's order.", "The formation energy is relative to bcc K, fcc Sr (ferromagnetic in r²SCAN, unlike the real metal; the moments lower that metal by about 8 meV per Sr atom), Cr's fitted energy and O₂'s fitted energy.", "r²SCAN+U can choose the wrong magnetic order, or give one to a crystal that really has none."], "caution": "Some of these results are doubtful; see the notes after them.", "structure": {"cell": {"a": 7.418, "b": 5.746, "c": 9.977}, "sites": [["K", "4c", 0.1517, 0.25, 0.0801], ["Sr", "4c", 0.4973, 0.25, 0.8026], ["Cr", "4c", 0.2234, 0.25, 0.4173], ["O", "4c", 0.3111, 0.25, 0.5755], ["O", "4c", 0.4984, 0.25, 0.0637], ["O", "8d", 0.2091, 0.5102, 0.8309]], "relaxed_in": "r²SCAN+U (U = 1 eV on Cr)", "before_relaxation": {"source": "a calculated one from the Materials Cloud three-dimensional crystals database, as copied in the data set Massive Atomic Diversity", "space_group": "Pnma", "cell": {"a": 7.381, "b": 5.712, "c": 9.855}, "sites": [["K", "4c", 0.1522, 0.25, 0.0788], ["Sr", "4c", 0.4985, 0.25, 0.8028], ["Cr", "4c", 0.2236, 0.25, 0.4174], ["O", "4c", 0.3149, 0.25, 0.5765], ["O", "4c", 0.4972, 0.25, 0.0661], ["O", "8d", 0.2099, 0.5062, 0.8323]]}}, "values": {"formation_energy_eV_per_atom": -2.451, "energy_above_hull_meV_per_atom": 6, "band_gap_eV": 0.34, "gap_is_direct": true, "least_direct_gap_eV": 0.34, "density_g_per_cm3": 3.79, "volume_Å3_per_atom": 15.19, "magnetic_order": "ferromagnetic", "kind_of_order_is_decided_in_this_method": false, "net_moment_μB_per_formula_unit": 1.0, "dimensions_of_bonding": 3, "is_polar": false, "nearest_neighbours_Å": {"Cr–O": 1.68, "Sr–O": 2.54, "K–O": 2.58}, "neighbours": {"K": "10 O (1 at 2.58 and 9 at 2.89 to 3.14 Å) [1 more O at 3.73 Å]", "Sr": "9 O (7 at 2.54 to 2.65 and 2 at 3.17 Å)", "Cr": "4 O (1 at 1.68, 2 at 1.70 and 1 at 1.71 Å) [CrO₄ tetrahedron]", "O1": "1 Cr at 1.71 Å, 2 Sr at 2.63 and 2.65 Å and 3 K (2 at 2.89 and 1 at 2.97 Å)", "O2": "1 Cr at 1.68 Å, 1 K at 2.58 Å and 3 Sr (1 at 2.61 and 2 at 3.17 Å)", "O3": "1 Cr at 1.70 Å, 2 Sr at 2.54 and 2.62 Å and 3 K (1 at 2.93, 1 at 3.04 and 1 at 3.14 Å)"}, "shortest_distances_of_other_pairs_Å": {"K–Cr": 3.18, "Sr–Cr": 3.26, "K–Sr": 3.77, "Sr–Sr": 3.85, "K–K": 3.98}, "lowest_mixture_of_other_formulas": [{"formula": "K2CrO4", "space_group": "Pnma", "share_of_atoms": 0.5, "formation_energy_eV_per_atom": -2.085, "structure_is_from": "the Materials Project"}, {"formula": "Sr2CrO4", "space_group": "Pna2_1", "share_of_atoms": 0.5, "formation_energy_eV_per_atom": -2.801, "structure_is_from": "the Materials Project"}], "energy_above_that_mixture_meV_per_atom": -8}, "notes_on_the_results": {"notes": ["The lowest orders that were compared lie within 1 meV per magnetic atom of each other, so in this method the crystal would order only below about 10 K, if at all, unless other pairs of spins couple more strongly.", "In a separate calculation of its elastic constants at 0 K, a strain lowered the structure's energy, so it came out mechanically unstable. These values are for it undistorted.", "Through its 9 O, Sr shares faces with 2 Sr, edges with 2 Sr and 3 Cr, and corners with 2 Sr and 3 Cr. Through its 4 O, Cr shares edges with 3 Sr, and corners with 3 Sr. That count leaves out K.", "The crystal lies 6 meV per atom above another structure of this formula, one built by analogy with a form of KSrVO₄, in space group P2_12_12_1. That structure has a formation energy of −2.457 eV per atom and 15.2 Å³ per atom, and is listed with 28 atoms in its primitive cell. On its own mesh of k-points, that structure's gap is 0.6 eV in r²SCAN+U (a full calculation may find another magnetic order, and a gap that differs by about 1 eV).", "The magnetic order is undecided, since the lowest states are too close to rank with confidence.", "The gap depends on the order: in r²SCAN+U and on the same k-points, another state, with opposed spins and no net moment, has a gap that is 0.31 eV wider.", "Occupations of the d shells' natural orbitals, out of 1 for each spin, with U = 1 eV on Cr: Cr, majority 0.97, 0.43 × 2, 0.42, 0.38 and minority 0.39 × 2, 0.37, 0.34, 0.27.", "The electrons with a U may settle in several states, and this is the lowest that a search found in this cell.", "The band gap is direct, at Γ. Both edges of the gap belong to the majority spin.", "In our tests on oxides of tetravalent or pentavalent Cr, so narrow a gap in r²SCAN with a U was typically a quarter of HSE06's. So it may be several times too narrow, though the only one that we could set against measurement was too wide."]}, "run_times": {"relaxation_and_ground_state": ["The learned potential PET-OMat, first guess at the structure, which DFT may not use (28 atoms): 8 s on 4 vCPUs (Intel Xeon).", "r²SCAN+U single point, 5 runs (28 atoms): from 20 s (54 k-points, light settings) to 35 s (24 k-points, spin-polarised) on 4 vCPUs (AMD EPYC), summing to 2.1 min.", "r²SCAN+U single point, 22 runs (spin-polarised): from 12 s (28 atoms, 54 k-points, light settings) to 66 s (28 atoms, 96 k-points) on 16 vCPUs, summing to 11 min.", "r²SCAN+U search for the lowest filling of the orbitals, 2 runs (28 atoms, 8 k-points, spin-polarised, light settings): 16 s to 3.6 min each on 4 vCPUs (AMD EPYC).", "r²SCAN+U relaxation (28 atoms, 54 k-points, spin-polarised, 6 steps): 33 s on 16 vCPUs (AMD EPYC).", "r²SCAN+U single point with band energies, 2 runs (28 atoms, 96 k-points, spin-polarised): 22 s (bands at 4 k-points) and 54 s (bands at 87 k-points) on 16 vCPUs (AMD EPYC).", "Together these used 3.8 vCPU-hours."]}}